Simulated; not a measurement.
{"formula": "BaLa2TiO5", "space_group": "Immm", "property": "plasma frequency and Fermi velocity", "method": {"name": "r²SCAN+U (U = 1.4 eV on Ti)", "program": "The DFT code and BoltzTraP2 26.3.1", "known_error": "In our tests on 28 metals, its plasma frequencies missed the measured ones by 13% in the median and were mostly too high, most of all in the magnets Fe and FeSn, at 1.7 and 2.6 times the measured."}, "notes": ["BoltzTraP2 interpolated the bands from 582 irreducible k-points. The sums over the Fermi surface are at 300 K, without spin–orbit coupling, averaged over magnetic domains. The plasma frequency is Drude's, unscreened. All electrons are taken to have one mean free path λ, which isn't calculated. Correlations that make electrons heavier are left out.", "These figures depend on the U, and this method can leave a real Mott insulator metallic.", "These are the figures of the magnetic order that is given, and can change much with that order.", "The remaining notes are on the crystal's structure and ground state.", "r²SCAN+U can choose the wrong magnetic order, or give one to a crystal that really has none.", "A U can give moments to a compound with one d electron that really has none, as it does the metal SrVO₃, and VO₂, whose ions really pair."], "caution": "Some of these results are doubtful; see the notes after them.", "values": {"plasma_frequency_eV": 0.31, "rms_fermi_velocity_1e5_m_per_s": 1.49, "resistivity_times_mean_free_path_1e-16_ohm_m2": 801, "lowest_plasma_frequency_eV": 0.22, "highest_plasma_frequency_eV": 0.4, "resistivity_times_mean_free_path_along_best_axis_1e-16_ohm_m2": 535, "resistivity_times_mean_free_path_along_worst_axis_1e-16_ohm_m2": null}, "structure": {"cell": {"a": 4.016, "b": 6.085, "c": 11.538}, "sites": [["Ba", "2a", 0, 0, 0], ["La", "4j", 0.5, 0, 0.2878], ["Ti", "2c", 0.5, 0.5, 0], ["O", "2d", 0.5, 0, 0.5], ["O", "8l", 0, 0.2321, 0.3679]], "relaxed_in": "r²SCAN+U (U = 1.4 eV on Ti)", "starting_structure": "a calculated one from the Open Quantum Materials Database"}, "ground_state": {"method": "r²SCAN+U", "program": "dft", "energy_above_hull_meV_per_atom": 42, "magnetic_order": "antiferromagnetic"}, "notes_on_the_results": {"notes": ["The plasma frequency is 0.40 eV along c, 0.28 along b and 0.22 along a, with a root mean square of 0.31. On their own k-mesh, these sums have 0.026 states per eV and atom at the Fermi level.", "The resistivity times λ is 535 × 10⁻¹⁶ Ω m² along c, 895 along b and 1300 along a, with a harmonic mean of 801. A product of over 999 isn't given as a value, since it is only rough, and the k-mesh's noise can make it far too low.", "In this method it has few carriers, whose number rests on a slight overlap of the bands, so these figures are only rough.", "The remaining notes are on the crystal's structure and ground state.", "The lowest calculated mixture of competing phases rests on the fitted energy of Ti, with which that metal's compounds are usually off by 0.1 eV for each of its atoms, and seldom by over 0.3. Alloys and other metal-rich compounds of Ti are left out in r²SCAN+U, and one of them might lower the mixture.", "The crystal comes out as a metal with its U, which suits insulators: a U favours moments, and an order of charges or orbitals that would open a gap can be missed."]}, "run_times": {"this_property": ["r²SCAN+U single point with band energies, 5 runs (18 atoms, 288 k-points, spin-polarised): from 36 s (bands at 84 k-points) to 2.0 min (bands at 582 k-points) on 16 vCPUs (AMD EPYC), summing to 6.3 min.", "BoltzTraP2, band interpolation and Boltzmann transport, 3 runs (18 atoms, 6 bands): from 2 s (84 irreducible k-points) to 3 s (582 irreducible k-points) on 4 vCPUs (Intel Xeon), summing to 7 s.", "Together these used 1.7 vCPU-hours."]}}